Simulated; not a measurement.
{"formula": "Tl4NpS4", "space_group": "C2/m", "property": "Bader charges", "method": {"name": "r²SCAN+rVV10, with Bader's analysis of the density", "program": "our DFT code", "known_error": "In our tests on over 100 crystals, our DFT code's and VASP's mean charges of an element differed by 0.01 e in the median, and by about 0.3 e at most, in perchlorates, where our DFT code's match a calculation with all the electrons."}, "notes": ["Sites are numbered by element in the order of the structure's list, and are given only where an element's atoms differ by 0.05 e or more.", "A Bader charge is not an oxidation state: in a salt it's usually smaller, and in an alloy it also counts how the atoms share the space.", "Our own script averages the atoms' charges, and gives any maximum of the density on a bond between two like atoms of a non-metal or metalloid to those atoms.", "The values leave out spin–orbit coupling.", "The remaining notes are on the crystal's structure and ground state.", "A partly filled 5f shell has several states in r²SCAN, and a calculation can end in one that is up to 0.1 eV per atom above the lowest, with another gap and another ranking of the magnetic orders.", "The ground state's moments on neptunium are the spins alone, without the orbital moments that spin–orbit coupling brings. The real moments on neptunium, and their order, may be quite different, or they may vanish.", "r²SCAN puts the filled 5f levels of neptunium too high and the empty ones too low, so the real gap may be much wider than r²SCAN's.", "r²SCAN+rVV10 can choose the wrong magnetic order, or give one to a crystal that really has none."], "caution": "The crystal's structure or ground state is in some doubt; see the notes after the results.", "structure": {"cell": {"a": 13.829, "b": 4.074, "c": 10.367, "beta": 121.58}, "sites": [["Tl", "4i", 0.19, 0, 0.7629], ["Tl", "4i", 0.4181, 0, 0.6013], ["Np", "2a", 0, 0, 0], ["S", "4i", 0.1694, 0, 0.2889], ["S", "4i", 0.396, 0, 0.0574]], "relaxed_in": "r²SCAN+rVV10", "starting_structure": "a calculated one from the Alexandria database"}, "values": {"mean_charges_e": {"Tl": 0.54, "Np": 2.02, "S": -1.04}, "charges_of_unlike_sites_e": {"S1": -1.02, "S2": -1.07}, "mean_basin_volumes_Å3": {"Tl": 30.0, "Np": 19.2, "S": 27.4}}, "ground_state": {"method": "r²SCAN+rVV10", "program": "our DFT code", "energy_above_hull_meV_per_atom": 0, "magnetic_order": "ferromagnetic", "kind_of_order_is_decided_in_this_method": false}, "notes_on_the_results": {"notes": ["The remaining notes are on the crystal's structure and ground state.", "The magnetic order is undecided, since the lowest states are too close to rank with confidence.", "The gap depends on the order: in r²SCAN+rVV10 and on the same k-points, another state, with opposed spins and no net moment, has a gap that is 0.05 eV wider."]}, "run_times": {"this_property": ["Our DFT code, r²SCAN+rVV10 single point with Bader charges (9 atoms, 192 k-points, spin-polarised): 77 s on 16 vCPUs (Intel Xeon)."]}}